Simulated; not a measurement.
{"formula": "In2(TeO3)3", "space_group": "Pnma", "property": "spin–orbit splittings at the band edges", "method": {"name": "r²SCAN with spin–orbit coupling", "program": "dft", "known_error": "In our tests on 11 semiconductors with no atom heavier than tellurium, r²SCAN's split-off energies were typically 5% under the measured ones (in Carrier and Wei, arXiv:cond-mat/0403409), while its gaps are usually too narrow, and its spin splittings have had only one test against measurement (Sakano et al., arXiv:1205.3005)."}, "notes": ["The bands, and so the gap, were made self-consistent with spin–orbit coupling, with no atom moved.", "The crystal has an inversion, which with time reversal keeps every level twofold, so no band's spins are split.", "Coordinates of k are in the reciprocal axes of the conventional cell.", "The remaining notes are on the crystal's structure and ground state.", "The gap in r²SCAN is typically 20 to 30% too narrow, by our tests."], "values": {"r²SCAN_gap_without_the_coupling_eV": 3.57, "r²SCAN_gap_with_the_coupling_eV": 3.52, "valence_top_at": "Γ", "conduction_bottom_at": "near k = (0.25, 0, 0.08)", "valence_spin_splitting_meV": 0, "valence_spin_splitting_coefficient_α_eV_Å": 0, "conduction_spin_splitting_meV": 0, "conduction_spin_splitting_coefficient_α_eV_Å": 0}, "structure": {"cell": {"a": 8.151, "b": 18.334, "c": 5.483}, "sites": [["In", "8d", 0.1872, 0.0632, 0.2065], ["Te", "4c", 0.1535, 0.25, 0.272], ["Te", "8d", 0.1354, 0.6303, 0.1854], ["O", "4c", 0.3552, 0.25, 0.4461], ["O", "8d", 0.065, 0.572, 0.9087], ["O", "8d", 0.1534, 0.1242, 0.5417], ["O", "8d", 0.1772, 0.5414, 0.3757], ["O", "8d", 0.2087, 0.1734, 0.0513]], "relaxed_in": "r²SCAN", "starting_structure": "a calculated one from the Materials Project"}, "ground_state": {"method": "r²SCAN", "program": "dft", "energy_above_hull_meV_per_atom": 0, "magnetic_order": "none"}, "notes_on_the_results": {"notes": ["Without the coupling, neither edge is a threefold level that lies clear of the other bands, so no split-off energy is given."]}, "run_times": {"this_property": ["r²SCAN+SOC single point with band energies (56 atoms, 12 k-points, with a search for the band edges over many further k-points): 84 s on 16 vCPUs (AMD EPYC)."]}}